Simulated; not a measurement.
{"formula": "Cu2CdSiS4", "space_group": "Pmn2_1", "property": "point defect", "of": {"defect": "Si on Cu's site"}, "method": {"name": "HSE06 supercell at one k-point, with the atoms held where r²SCAN left them after a search in PBEsol, and corrected for its size", "program": "VASP 6.6.1, with our DFT code for the band gap and the permittivities, and pydefect 0.10.1 for the correction", "known_error": "This sort of defect wasn't checked systematically, but donors' levels deeper than 0.1 eV were 0.3 eV from measured ones on average, and anion vacancies' 0.5 eV."}, "notes": ["Charges from +3 to −3 were calculated, in a supercell of 64 atoms whose images lie 11.8 Å apart. There, at one mean-value k-point, away from Γ, VASP relaxed 26 defect structures with PBEsol, and then, with r²SCAN, the best at each charge that the defect held. A relaxation stops, often at its first step in the second functional, once it is predicted to gain under 4 meV more in the first or 8 meV in the second, and that gain is counted. One that runs out of steps may have up to 50 meV left. The size correction (after Kumagai and Oba) uses a static permittivity of 8.5 to 9.7 by axis.", "The remaining notes are on the crystal's structure and ground state.", "r²SCAN puts Cu's and Ag's filled d levels too high, so such a compound's gap is typically 0.6 to 1.1 eV too narrow, and can close."], "caution": "Some of these results are doubtful; see the notes after them.", "structure": {"cell": {"a": 7.611, "b": 6.44, "c": 6.239}, "sites": [["Cu", "4b", 0.2484, 0.1752, 0], ["Cd", "2a", 0, 0.3468, 0.4969], ["Si", "2a", 0, 0.6809, 0.9934], ["S", "2a", 0, 0.359, 0.9042], ["S", "2a", 0, 0.7086, 0.3361], ["S", "4b", 0.2238, 0.8405, 0.8653]], "relaxed_in": "r²SCAN", "starting_structure": "a calculated one from the Materials Project"}, "values": {"host_band_gap_eV": 2.33, "stable_charges": [3, 1, -1], "transition_levels": [{"charges": "+3/+1", "above_valence_band_eV": 0.38, "below_conduction_band_eV": 1.95}, {"charges": "+1/-1", "above_valence_band_eV": 1.67, "below_conduction_band_eV": 0.66}]}, "ground_state": {"method": "r²SCAN", "program": "our DFT code", "energy_above_hull_meV_per_atom": 0, "magnetic_order": "none"}, "notes_on_the_results": {"notes": ["VASP then ran HSE06 on seven of the defect's structures and on the perfect cell, with the atoms held. Those are the states that were stable in r²SCAN or might become so, and the hybrid hasn't tested any other charge. The valence-band top is the perfect cell's highest level, moved by r²SCAN's step from its k-point to the true top, and the gap of 2.3 eV is HSE06's by our DFT code.", "As the Fermi level rises through the gap, the defect's charge goes from +3 to +1, then −1. (+3/+1) lies 0.38 eV above the valence-band top and 1.95 eV below the conduction-band bottom. It takes more than one electron at once (negative U), and there the charge +2 lies 0.28 eV higher. (+1/−1) lies 1.67 eV above the valence-band top and 0.66 eV below the conduction-band bottom. It takes more than one electron at once (negative U), and there the charge 0 lies 0.36 eV higher.", "Counting from the valence-band top, the study from r²SCAN's energies, in the same gap, has (+3/+1) at 0.46 eV; (+1/−1) at 1.63 eV.", "At a charge of +3, it has 4 S at 2.18 Å, where Cu had 4 S at 2.29 to 2.32 Å. At a charge of +1, it has 3 S at 2.19 to 2.29 Å and 1 Cd at 2.57 Å, where Cu had 4 S at 2.29 to 2.32 Å, and lies 1.3 Å off the site. At a charge of −1, it has 1 S at 2.06 Å, 1 Si at 2.30 Å and 1 Cu at 2.45 Å, where Cu had 4 S at 2.29 to 2.32 Å, and lies 2.3 Å off the site, and one S atom has moved 1.2 Å off its site.", "At a charge of −1 it has moved so far that it is really an interstitial beside a vacancy. Only the nearest neighbours are listed, so longer bonds may be left out."]}, "run_times": {"this_property": ["Our DFT code, r²SCAN single point (16 atoms, 36 k-points): 34 s on 4 vCPUs (Intel Xeon).", "Our DFT code, HSE06 single point with band energies (16 atoms, 54 k-points, bands at 1 k-point): 2.4 min on 16 vCPUs (Intel Xeon).", "Our DFT code, r²SCAN single point with band energies (16 atoms, 64 k-points, bands at 4 k-points): 17 s on 4 vCPUs (AMD EPYC).", "Our DFT code, r²SCAN DFPT Γ-point phonons, permittivity and Born charges with their ground state (16 atoms, 72 k-points, 72-point k-mesh for the density and further k-points of its own for the field's response): 86 s on 16 vCPUs (AMD EPYC).", "pydefect, finite-size charge corrections, 35 runs: 2 to 3 s each on 4 vCPUs (AMD EPYC), summing to 86 s.", "Its runs, timed or not, include those on the perfect crystal, and the semilocal search for the defect's structures."]}}